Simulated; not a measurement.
{"fragment": "Rh(C2H4)2Cp", "formula": "RhC9H13", "covered_by": "CO*, 13 in the cell, or 7.3 a nm²", "abbreviations": {"Cp": "cyclopentadienyl, C5H5"}, "face": "Rh(211)", "about": "Part of a network of reactions for the thermal atomic layer deposition of Rh on itself. The slab was cut from the crystal at rev-vdW-DF2's lattice (a = 3.811 Å), and is 8.4 Å thick, with its lowest 50% of atoms held. It has (111) terraces three atoms wide, between (100) steps. In rev-vdW-DF2's tests of this slab with Cl, CO and an adatom, a finer k-mesh than the energies' moved an energy of adsorption by up to 0.02 eV (1.3%), a wider cell (where the site was the same) by 0.006 eV (0.4%), and more held layers by 0.03 eV (1.7%), where the percentages are of those energies' mean size. The clean slab has no moment in rev-vdW-DF2, but r²SCAN+rVV10 has a magnetic state that is 2 meV an atom lower, which isn't used.", "method": "Plane-wave PAW DFT in our DFT code. rev-vdW-DF2 made the structures and vibrations, from starts that learned potentials proposed, and r²SCAN+rVV10, optB88-vdW and RPBE are single points on those structures. optB88-vdW is close kin to rev-vdW-DF2, so their agreement shows little. RPBE has no dispersion, so it binds large fragments too weakly, to the slab and to each other. A star marks what is adsorbed. Energies are electronic, with no zero-point energy unless they say so. PET-MAD ran with D3 dispersion. The slab is Rh120, with its lowest 60 atoms held, in a cell of 1.78 nm² by 27.5 Å, with a dipole correction. Its k-mesh is 2×2 shifted for structures and 2×2 shifted for energies, which are extrapolated from a Gaussian smearing of 0.2 eV. Each energy had a search for lower electronic states. rev-vdW-DF2's also tested for a magnet, and the other methods have spin only where it found one. In a bond or a structure the slab's atoms are marked (s) and the layer's (l), and z is from the slab's highest atom under the layer alone. Atoms count as bonded within 1.22 times the sum of their covalent radii plus 0.1 Å, and hollows of different stacking aren't told apart. Wavenumbers are with the slab held still, so by the reduced mass the stretch of a bond to one of its atoms is too low, by up to about half where that atom is much the lighter. The layer is held still too, so the stretch of a heavy atom's bond to one of its light atoms can be several times too low. The layer's copies are spectators, and whatever the equation names is added to them. Every structure has that same count, which stay whole on the slab but are arranged anew, and its energy is taken against the layer alone, as its own search arranged it, which needn't be the lowest way. What is added can squeeze the spectators into the rest of a small cell, which can cost more than on a wide face at this coverage. Only a metal atom that is added, bare or in a complex, may bond to spectators, and not if one of its ligands is their like. Any other bond to one counts as another species, and so as another step. Whether such a layer would form, or last at a process's temperature, isn't tested here.", "the_layer_alone_in_rev-vdW-DF2": {"copies_by_their_bonds": {"C to 2 Rh": 9, "C to 3 Rh": 4}}, "known_errors": ["Against 9 binding energies of H, O and small molecules on Ru, Rh and Ir, derived from measurements, the mean absolute error was 0.33 eV (29% of the mean size) in rev-vdW-DF2, 0.49 (43%) in r²SCAN+rVV10, 0.33 (29%) in optB88-vdW and 0.29 (25%) in RPBE. In rev-vdW-DF2, all of them were too strong. RPBE's error is mostly that of NH₃ and two alkanes, which it binds too weakly or not at all. In rev-vdW-DF2, 7 differences between them of over 0.2 eV (0.61 on average) were 25% off, and 100% had the right sign. So rev-vdW-DF2 missed our pass mark (0.2 eV and 25%, with differences under 50% off and 85% right in sign). Trends between faces are barely tested. No measured case had a halogen, a precursor or a large ligand, or was on Mo or a compound.", "In all 26 whole reactions that were checked against tabulated enthalpies (of metal halides, carbonyls and RuO₄), all four methods put the way from the gaseous precursor to the film too far uphill, by a mean 1.6 to 1.9 eV a molecule (47% to 57% of the mean size). Their spread doesn't show this error, and how it's shared among the steps is unknown.", "That check is of clean faces. Among spectators only two values were checked, water's binding among O on Ru and CO's barrier to burning among O on Rh (with 0.44 of a layer, against the measured 0.5), and the mean absolute error was 0.18 eV (20% of the mean size) in rev-vdW-DF2, 0.33 (37%) in r²SCAN+rVV10, 0.18 (21%) in optB88-vdW and 0.27 (30%) in RPBE. These are too few for a pass.", "A lower arrangement may exist. A fragment that is no step's reactant has seldom had such a start.", "Of 161 random states and tops on covered faces, a search twice as long from another seed found one lower by over 0.1 eV for 29 (18%), by 1.12 eV at most, and only a higher one for 25. It found one for 1 of the 2 that had none.", "In 14 random cases with no spin in the narrower cells, VASP's r²SCAN+rVV10 gave the saddles' heights over their two ends within 0.008 eV of this program's on average (1.0% of their mean size), and 0.04 eV at worst."], "search": "The learned potential PET-MAD relaxed 56 starts, and then 32 changes to the lowest. The starts brought the free molecule down onto the layer or into a hole in it, or took its poses from the clean face, so a lower form may lie behind a barrier. One more had DFT's state on the clean face, held while the spectators settled. Another learned potential relaxed the lowest again. DFT relaxed 7 of the proposed structures.", "reaction": "Rh(C2H4)2Cp(g) → Rh(C2H4)2(Cp)*", "its_energy_eV": {"covered": {"rev-vdW-DF2": -1.56, "r²SCAN+rVV10": -2.22, "optB88-vdW": -1.48, "RPBE": 2.62, "range": "4.84 eV, 246% of their mean size (0.74 eV without RPBE)", "signs": "differ, but only by RPBE's"}, "clean": {"rev-vdW-DF2": -2.97, "r²SCAN+rVV10": -3.5, "optB88-vdW": -2.9, "RPBE": -0.26}}, "rise_from_the_clean_face_eV": {"rev-vdW-DF2": 1.41, "r²SCAN+rVV10": 1.28, "optB88-vdW": 1.43, "RPBE": 2.88, "range": "1.60 eV, 91% of their mean size (0.15 eV without RPBE)", "signs": "agree"}, "entrance": "PET-MAD pressed the molecule through the layer onto the slab and lifted it off in several ways, and DFT relaxed only the highest point of the lowest one or two, with the height of its centre held and springs that keep its bonds from stretching far, which can raise it. A point whose layer then moved by over 0.8 Å is passed over, so the easiest way in may be lower. It lay 5.5 Å from the slab, and at -0.56 eV against the free molecule in rev-vdW-DF2. So no clear barrier over the gas was seen, but the potential may hide one further in. The layer moved by up to 0.3 Å in that relaxation, so a point further in may lie higher.", "in_rev-vdW-DF2": {"bonded": "Rh to 5 Rh; C to 1 Rh (×5)", "bonded_on_the_clean_face": "Rh to 5 Rh; C to 1 Rh (×5)", "bonds_to_the_slab_Å": {"Rh1–Rh(s)": [2.78, 2.79, 2.84, 2.89, 2.91], "C5–Rh(s)": [2.12], "C14–Rh(s)": [2.2], "C16–Rh(s)": [2.22], "C20–Rh(s)": [2.18], "C22–Rh(s)": [2.3]}, "own_bonds_Å": {"Rh1–C2": 2.13, "C2–C5": 1.48, "Rh1–C8": 2.2, "Rh1–C11": 2.2, "C8–C11": 1.39, "C14–C16": 1.43, "Rh1–C18": 2.19, "C16–C18": 1.47, "C18–C20": 1.46, "C14–C22": 1.47, "C20–C22": 1.44}, "bader_charge_e": 0.3, "bader_charges_e": {"Rh1": 0.3, "C2": -0.07, "C5": -0.12, "C8": -0.05, "C11": -0.1, "C14": -0.09, "C16": -0.08, "C18": -0.06, "C20": -0.08, "C22": -0.1}, "work_function_eV": {"the_layer_alone": 6.81, "with_it": 5.9}, "wavenumbers_cm-1": "71 90 107 132 135 151 175 184 211 231 260 273 288 322 328 351 374 386 456 534 557 594 640 670 760 764 807 812 838 853 885 910 911 929 945 956 988 992 1004 1006 1040 1055 1059 1079 1205 1209 1240 1251 1282 1301 1347 1355 1365 1369 1390 1477 2900 2908 2915 2974 3004 3038 3071 3091 3108 3115 3124 3131 3148", "to_the_nearest_spectators_Å": ["H13–O(l) 2.25", "H12–C(l) 2.28", "H15–O(l) 2.58"], "structure_Å": "Rh1 0.00 0.00 0.96; C2 1.29 -1.42 1.89; H3 0.62 -1.71 2.72; H4 2.15 -0.85 2.28; C5 1.72 -2.62 1.15; H6 2.59 -3.08 1.65; H7 0.91 -3.36 1.04; C8 0.49 1.21 2.73; H9 -0.34 1.88 2.99; H10 0.84 0.56 3.53; C11 1.36 1.57 1.70; H12 2.38 1.21 1.74; H13 1.21 2.55 1.23; C14 -3.72 0.09 1.65; H15 -4.71 0.54 1.71; C16 -2.52 0.71 2.13; H17 -2.48 1.72 2.53; C18 -1.55 -0.34 2.48; H19 -1.05 -0.30 3.44; C20 -2.17 -1.61 2.12; H21 -1.86 -2.54 2.60; C22 -3.50 -1.36 1.64; H23 -4.32 -2.07 1.71; Rh(s) -0.31 1.15 -1.56; Rh(s) 0.20 -1.47 -1.52; Rh(s) 2.07 0.25 -0.88; Rh(s) -2.53 0.74 -0.09; Rh(s) -2.00 -1.87 -0.03; Rh(s) 2.56 -2.37 -0.78; O(l) -0.65 3.77 1.54; C(l) 4.57 0.68 1.43; O(l) -6.49 2.39 1.42"}, "doubts": ["Some of these results are doubtful; see the notes after them."], "notes_on_the_results": {"doubts": ["Rh(C2H4)2(Cp)* has a ring that lies on the surface, and holds its Rh by only one carbon, so it's well on the way to splitting.", "In rev-vdW-DF2 3 of 7 starts of Rh(C2H4)2(Cp)* didn't stay as they were. The lowest of those became Rh(C2H4)(Cp)* + C2H4*, 0.79 eV below the given state, which may be short-lived.", "Rh(C2H4)2(Cp)* on the clean face has a ring that lies on the slab, and holds its Rh by only one carbon, so it's well on the way to splitting.", "In rev-vdW-DF2 3 of 4 starts of Rh(C2H4)2(Cp)* on the clean face didn't stay as they were. The lowest of those became Rh(C2H4)* + (Cp)* + C2H4*, 1.59 eV below the given state, which may be short-lived."]}, "run_times": ["a search for a fragment's layers with the learned potential PET-MAD (192 atoms): 8,826 s on 16 vCPUs (AMD EPYC).", "anneals by molecular dynamics, and relaxations with a learned potential, and not DFT (146 atoms): 90 s on one shared H100.", "relaxations with a learned potential, and not DFT, 2 runs (146 to 169 atoms): 2 s each on one shared H100.", "rev-vdW-DF2 relaxation of a slab in our DFT code, 11 runs (146 to 169 atoms): 480 to 2,927 s each on 16 vCPUs (AMD EPYC, Intel Xeon).", "rev-vdW-DF2 single point on a slab in our DFT code, with a search for lower electronic states, 6 runs (146 to 169 atoms): 87 to 875 s each on 16 vCPUs (AMD EPYC).", "a search for a fragment's poses with the learned potential PET-MAD (143 atoms): 2,230 s on 16 vCPUs (AMD EPYC).", "a search for a fragment's poses among spectators with the learned potential PET-MAD (169 atoms): 2,204 s on 16 vCPUs (Intel Xeon).", "a search for spectators' places around a held fragment with the learned potential PET-MAD (169 atoms): 266 s on 16 vCPUs (AMD EPYC).", "r²SCAN+rVV10 single point on a slab in our DFT code, with a search for lower electronic states, 4 runs (146 to 169 atoms): 307 to 1,560 s each on 16 vCPUs (AMD EPYC, Intel Xeon).", "optB88-vdW single point on a slab in our DFT code, with a search for lower electronic states, 4 runs (146 to 169 atoms): 121 to 563 s each on 16 vCPUs (AMD EPYC, Intel Xeon).", "RPBE single point on a slab in our DFT code, with a search for lower electronic states, 4 runs (146 to 169 atoms): 100 to 252 s each on 16 vCPUs (AMD EPYC, Intel Xeon).", "rev-vdW-DF2 force constants of an adsorbate by finite differences in our DFT code, 4 runs (169 atoms): 1,719 to 5,633 s each on 16 vCPUs (AMD EPYC, Intel Xeon).", "rev-vdW-DF2 relaxation with a molecule's height held in our DFT code, with the learned potential PET-MAD choosing the steps, 2 runs (169 atoms): 818 to 1,006 s each on 16 vCPUs (AMD EPYC).", "a run of our DFT code that needed more memory (169 atoms): 854 s on 16 vCPUs (AMD EPYC).", "rev-vdW-DF2 single point on a slab in our DFT code, with a search for lower electronic states (169 atoms): 517 s on 32 vCPUs (Intel Xeon)."]}